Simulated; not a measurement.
{"formula": "Bi2O3", "space_group": "P-42_1c", "property": "self-trapping of a carrier as a small polaron", "of": {"carrier": "electron"}, "method": {"name": "r²SCAN supercell at one k-point, searched from several distortions in PBEsol, with the carrier's self-interaction avoided by taking its energy from an orbital of the distorted, neutral cell and its forces from a run with a twentieth of it", "program": "VASP 6.6.1, with our DFT code for the permittivities", "known_error": "In 34 cases in oxides and halides, of which only three were free holes, it agreed with measurement on whether a carrier traps itself."}, "notes": ["A starting distortion around a single atom was calculated for Bi, and for no other element.", "The values leave out spin–orbit coupling.", "The remaining notes are on the crystal's structure and ground state.", "A real form can lie above another if it is made at high pressure or temperature. DFT can also misrank two forms, as r²SCAN puts rutile above anatase, and hcp Co above bcc.", "With spin–orbit coupling a gap in r²SCAN is usually too narrow, so it needn't be nearer the real one than the gap without."], "values": {"trapping_energy_eV": 0.0}, "structure": {"cell": {"a": 7.851, "c": 5.637}, "sites": [["Bi", "8e", 0.0271, 0.2586, 0.243], ["O", "4d", 0, 0.5, 0.4018], ["O", "8e", 0.1794, 0.2111, 0.5467]], "relaxed_in": "r²SCAN", "starting_structure": "a measured one from the Crystallography Open Database"}, "ground_state": {"method": "r²SCAN", "program": "our DFT code", "energy_above_hull_meV_per_atom": 8, "magnetic_order": "none"}, "notes_on_the_results": {"notes": ["The supercell has 60 atoms, and its images lie 9.7 Å apart. In that cell, at one mean-value k-point, away from Γ, VASP relaxed three starting distortions with PBEsol, in which none bound the electron, and then the likeliest of them with r²SCAN. In r²SCAN, at that k-point, the undistorted cell's lowest empty orbital is 66% on Bi and 34% on O, counting only what lies within spheres about the atoms, which would miss much of it if it is s-like.", "No self-trapped electron was found. From the likeliest starting structure it spread too far to count as localised in both functionals, even when the forces that it exerts on the atoms were artificially increased. So the trapping energy is given as 0. A large polaron, wider than the cell, isn't ruled out.", "The remaining notes are on the crystal's structure and ground state.", "The crystal lies 8 meV per atom above another structure of this formula, a measured one (COD 1526458) in space group P2_1/c.", "Without spin–orbit coupling, a wide gap in r²SCAN of an oxide of Bi is typically within about 10% of the measured edge of absorption."]}, "run_times": {"this_property": ["Our DFT code, r²SCAN single point (20 atoms, 24 k-points): 14 s on 4 vCPUs (AMD EPYC).", "Our DFT code, r²SCAN DFPT Γ-point phonons, permittivity and Born charges with their ground state (20 atoms, 48 k-points, further k-points of its own for the field's response): 80 s on 16 vCPUs (AMD EPYC).", "pydefect, finite-size charge corrections: 2 s on 4 vCPUs (Intel Xeon)."]}}